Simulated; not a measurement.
{"formula": "HfVB2", "space_group": "Amm2", "property": "electric field gradients and quadrupole couplings", "method": {"name": "r²SCAN", "program": "dft", "known_error": "In our tests on 74 crystals, none a known magnet or with a U, 83 quadrupole couplings lay typically 10% from the measured ones, but small ones can be far off, and in four salts with nearly degenerate d orbitals Fe's Mössbauer splittings were mostly 1.6 to 3 times too large."}, "notes": ["The gradients are for atoms at rest. Vzz is the tensor's principal value of largest size. A coupling is the size of eQVzz/h, for the isotope's tabulated quadrupole moment Q (Stone, IAEA, INDC(NDS)-0833, 2021). A site's number counts its element's sites in the structure's order.", "Spin–orbit coupling is left out, which can move the gradients at and beside Hf. In our tests it moved some heavy elements' by next to nothing, and Bi's in Bi₂Se₃ by over half.", "The gradients are those of the magnetic state, whose order, uneven filling of the orbitals or slight distortion can give a site a gradient or an asymmetry that the structure's symmetry forbids. Where it makes a site's atoms differ, the largest is given. An NQR line leaves out the hyperfine field of that order, which would split it."], "caution": "Some of these results are doubtful; see the notes after them.", "values": {"sites": {"Hf": {"Vzz_1e21_V_per_m2": 4.8, "asymmetry": 0.12, "isotope": "177Hf", "quadrupole_coupling_size_MHz": 391, "highest_NQR_line_MHz": 83.7}, "V": {"Vzz_1e21_V_per_m2": 1.28, "asymmetry": 0.65, "isotope": "51V", "quadrupole_coupling_size_MHz": 1.61, "highest_NQR_line_MHz": 0.33}, "B1": {"Vzz_1e21_V_per_m2": -0.17, "asymmetry": 0.05, "Vzz_axis": "along c", "isotope": "11B", "quadrupole_coupling_size_MHz": 0.165, "highest_NQR_line_MHz": 0.082}, "B2": {"Vzz_1e21_V_per_m2": 0.4, "asymmetry": 0.62, "Vzz_axis": "along c", "isotope": "11B", "quadrupole_coupling_size_MHz": 0.391, "highest_NQR_line_MHz": 0.208}}}, "structure": {"cell": {"a": 3.079, "b": 3.251, "c": 8.787}, "sites": [["Hf", "2a", 0, 0, 0], ["V", "2b", 0.5, 0, 0.2882], ["B", "2a", 0, 0, 0.714], ["B", "2b", 0.5, 0, 0.6083]], "relaxed_in": "r²SCAN", "starting_structure": "a guess, made by putting other elements into a structure that a learned potential had relaxed, and scaling its cell"}, "ground_state": {"method": "r²SCAN", "program": "dft", "energy_above_hull_meV_per_atom": 94, "magnetic_order": "antiferromagnetic"}, "notes_on_the_results": {"notes": ["By Löwdin's projections, B1's p orbital along the axis of Vzz holds 0.95 electrons, and the two across it 0.88 each on average; B2's p orbital along the axis of Vzz holds 0.91 electrons, and the two across it 0.90 each on average. These counts move charge from anions to cations, so they compare only between sites with like neighbours, and to about 0.03 electron. In our tests an imbalance of under 0.2 electron followed the gradient poorly.", "At Hf and V, a coarser mesh of k-points may change the gradient by up to a quarter, or by 0.04 × 10²¹ V/m² where it is small.", "The remaining notes are on the crystal's structure and ground state.", "Only some starts reach its moments, and DFT often gives such a metal moments that the real one lacks, so this one's may not be real."]}, "run_times": {"this_property": ["r²SCAN single point with electric field gradients, 2 runs (8 atoms, spin-polarised): 75 s (2,250 k-points) and 3.0 min (4,693 k-points) on 16 vCPUs (AMD EPYC).", "r²SCAN single point (8 atoms, 2,880 k-points, spin-polarised): 2.1 min on 16 vCPUs (AMD EPYC).", "Together these used 1.7 vCPU-hours."]}}